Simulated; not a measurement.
{"formula": "Cu2SiTe3", "space_group": "Cc", "property": "band gap under pressure", "method": {"name": "r²SCAN+rVV10, from cells of slightly less and more volume with the shape and atoms relaxed, at 0 K", "program": "dft", "known_error": "In our tests of r²SCAN on nine mostly stiff crystals without moments, the gap's dE/d ln V was on average 1.0 eV from the measured one and its dE/dP 7 meV per GPa, though a soft crystal's error per GPa can be many times that."}, "notes": ["The remaining notes are on the crystal's structure and ground state.", "The ground state's two gaps alone don't show whether spin–orbit coupling has inverted the bands.", "r²SCAN+rVV10 puts Cu's and Ag's filled d levels too high, so such a compound's gap is typically 0.6 to 1.1 eV too narrow, and can close.", "With spin–orbit coupling a gap in r²SCAN+rVV10 is usually too narrow, unless the bands are inverted, so it needn't be nearer the real one than the gap without."], "caution": "Some of these results are doubtful; see the notes after them.", "values": {"gap_slope_with_pressure_meV_per_GPa": 22.6, "gap_slope_with_log_volume_eV": -1.39, "least_direct_gap_slope_with_log_volume_eV": -3.55, "hydrostatic_bulk_modulus_GPa": 61.7}, "structure": {"cell": {"a": 7.191, "b": 12.532, "c": 7.208, "beta": 108.97}, "sites": [["Cu", "4a", 0, 0.0851, 0], ["Cu", "4a", 0.0127, 0.2534, 0.5045], ["Si", "4a", 0.0219, 0.415, 0.0201], ["Te", "4a", 0.3799, 0.084, 0.1345], ["Te", "4a", 0.3858, 0.2481, 0.6329], ["Te", "4a", 0.391, 0.4151, 0.1265]], "relaxed_in": "r²SCAN+rVV10", "starting_structure": "a calculated one from the Materials Project"}, "ground_state": {"method": "r²SCAN+rVV10", "program": "dft", "energy_above_hull_meV_per_atom": 21, "band_gap_eV": 0.4, "band_gap_with_spin_orbit_eV": 0.25, "magnetic_order": "none"}, "notes_on_the_results": {"notes": ["With 2% less and more volume (steps of 0.02 in ln V), and the shape and atoms relaxed, the pressure changes by +1.29 and −1.17 GPa, which is a bulk modulus of 61.7 GPa. Each 1% of volume changes a by 0.33%, b by 0.32% and c by 0.35%, and the angles too.", "The r²SCAN+rVV10 gap changes by +29 meV when squeezed and by −26 meV when stretched, so dE/d ln V is −1.39 eV and dE/dP is 22.6 meV per GPa.", "The least direct gap changes by +74 meV when squeezed and by −69 meV when stretched, so its dE/d ln V is −3.55 eV and its dE/dP is 57.6 meV per GPa.", "Spin–orbit coupling may invert the bands, and these values, which leave it out, could then be far off.", "The remaining notes are on the crystal's structure and ground state.", "Only estimates put some other structures of this formula higher, so one may still be lower. They rest on stored DFT results in the DFT code's r²SCAN, shifted by a fit to the scale of the DFT code's r²SCAN+rVV10. Only the shift depends on structures that a learned potential relaxed."]}, "run_times": {"this_property": ["r²SCAN+rVV10 relaxation in a fixed cell, 7 runs (12 atoms, 135 k-points): from 21 s (1 step) to 61 s (5 steps) on 16 vCPUs (AMD EPYC), summing to 4.7 min.", "r²SCAN+rVV10 single point with band energies, 3 runs (12 atoms, bands at 26 k-points): from 13 s (80 k-points) to 15 s (100 k-points) on 16 vCPUs (AMD EPYC), summing to 41 s.", "Together these used 87 vCPU-minutes."]}}